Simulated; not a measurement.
{"formula": "Zn3SnS2F6", "space_group": "P-3m1", "property": "electronic permittivity and Born charges", "method": {"name": "HSE06 perturbation theory, with the ions held, on the structure from r²SCAN", "program": "dft", "known_error": "In our tests of HSE06 on 19 crystals without moments, the electronic permittivity was typically 2% from the measured one, and at worst 35% too low."}, "notes": ["The indices and the reflectance, at normal incidence, hold well below the gap and above the vibrations, and the polarisability is by Clausius and Mossotti's relation. A single permittivity is a mean over directions, and the single index and the reflectance follow from the mean electronic permittivity. The principal indices are listed lowest first, and the birefringence is their spread.", "Tensors have x along a and y in the plane of a and b, and a Born tensor is that of the atom at its site's listed position, with a row for each direction of the field.", "The values leave out spin–orbit coupling.", "The remaining notes are on the crystal's structure and ground state.", "The gap of a halide in r²SCAN is typically 25 to 35% too narrow, by our tests."], "caution": "Some of these results are doubtful; see the notes after them.", "values": {"electronic_permittivity": 3.14, "refractive_index": 1.77, "principal_refractive_indices": [1.699, 1.807, 1.807], "birefringence": 0.108, "reflectance_below_the_gap": 0.078, "electronic_polarisability_Å3_per_formula_unit": 18.0, "electronic_permittivity_tensor": [[3.27, 0, 0], [0, 3.27, 0], [0, 0, 2.89]], "born_charges_e": [{"site": "Zn", "mean": 1.84, "tensor": [[1.81, 0, 0], [0, 2.24, -0.39], [0, 0.06, 1.48]]}, {"site": "Sn", "mean": 4.3, "tensor": [[4.33, 0, 0], [0, 4.33, 0], [0, 0, 4.24]]}, {"site": "S", "mean": -1.02, "tensor": [[-1.2, 0, 0], [0, -1.2, 0], [0, 0, -0.67]]}, {"site": "F", "mean": -1.3, "tensor": [[-1.39, 0.09, -0.46], [0.09, -1.29, 0.27], [-0.45, 0.26, -1.22]]}]}, "structure": {"cell": {"a": 6.618, "c": 4.778}, "sites": [["Zn", "3e", 0.5, 0, 0], ["Sn", "1b", 0, 0, 0.5], ["S", "2d", "1/3", "2/3", 0.2345], ["F", "6i", 0.1413, 0.8587, 0.741]], "relaxed_in": "r²SCAN", "starting_structure": "a calculated one from the Alexandria database"}, "ground_state": {"method": "r²SCAN", "program": "dft", "energy_above_hull_meV_per_atom": 75, "magnetic_order": "none"}, "notes_on_the_results": {"notes": ["The structure's stability wasn't tested in HSE06. In r²SCAN a vibration at Γ is imaginary, at 75i cm⁻¹."]}, "run_times": {"this_property": ["HSE06 single point (12 atoms, 18 k-points): 16 s on 16 vCPUs (Intel Xeon).", "HSE06 DFPT permittivity and Born charges with their ground state (12 atoms, 18 k-points, further k-points of its own for the field's response): 42 s on 16 vCPUs (Intel Xeon).", "Together these used 15 vCPU-minutes."]}}